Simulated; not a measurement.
{"material": "monolayer PtTe₂ on Ru(11-20)", "family": "contacts to monolayer semiconductors", "design": {"channel": "1T-PtTe2", "contact": "Ru", "face": "(11-20)"}, "system": "monolayer PtTe₂ on Ru(11-20)", "channel": "PtTe₂", "contact": "Ru", "contact_structure": "hcp", "contact_face": "(11-20)", "method": "One unstrained sheet on a slab of the contact, relaxed in r²SCAN+rVV10 by our DFT code, with 0.1 eV of Gaussian smearing, from a structure that the learned potential PET-MAD had chosen and relaxed. The free sheet's HSE06 band edges, with spin–orbit shifts from r²SCAN in VASP, are placed by the electrostatic potential at the sheet's innermost atoms. The values are the cells' weighted mean.", "check_against_measurements": {"summary": "Against published spectra of 18 monolayers on clean conductors (such as those of Bruix et al.), hole barriers were 0.20 eV off (root mean square, and 0.64 at worst), and the change from one channel to another 0.13 eV off, while three monolayer transistors' electron barriers (Xing et al. and Liu et al.) were 0.16 to 0.63 eV under the calculated ones. The change from one contact to another is much less sure: in those spectra it was 0.23 eV off, no better than predicting no change (0.20), and in devices, mostly of thicker flakes that were calculated as one sheet, it was 0.34 eV off against 0.42, a gain that rests on one laboratory's series, with only 5 of 14 large calculated changes measured at half their size or more. One more measured contact gave no result, as its relaxation didn't settle. A later comparison, with one spectrum each of MoSSe, WSSe, PtTe₂, phosphorene, arsenene and PbI₂ (such as that of Sakano et al.), was worse: their hole barriers were 0.38 eV off (0.73 for phosphorene), and a change of channel 0.41 eV, against 0.73 for predicting none. Beyond those, only the dichalcogenides of Mo and W, PtSe₂, InSe and GaSe were compared. The other properties, the metallic compounds and most of the other contacts weren't.", "properties": {"electron barrier": {"bar": "missed, with an error of 0.23 eV in a change of contact in spectra, against 0.20 for predicting no change, though it met the bar in devices and, over all the spectra, for a change of channel", "least_change_taken_as_resolved": "0.45 eV"}, "hole barrier": {"bar": "missed, with an error of 0.23 eV in a change of contact in spectra, against 0.20 for predicting no change, though it met the bar in devices and, over all the spectra, for a change of channel", "least_change_taken_as_resolved": "0.45 eV"}}, "failed": {"a barrier's change between two contacts, against spectra": "an error in a change of 0.23 eV, against a bar of 0.40 and 0.20 for predicting no change, though it beat that against devices"}}, "limits": "This is an ideal, clean and static contact to an undoped sheet, unlike a metal that is evaporated straight onto one. The free sheet's edges are moved rigidly, which leaves out the contact's screening of the gap and the mixing of their states. Barriers read from transistors can be far lower. Only pure Fe, Co and Ni have spin, and no charge density wave is looked for, though a contact's free top layer can relax into one. The sheet can shift one thin slab's work function by up to about 0.3 eV.", "caution": "Some of these results are doubtful; see the notes after them.", "definitions": "The electron barrier is the sheet's conduction edge less the Fermi level, and the hole barrier the Fermi level less its valence edge. The spacing is between the two facing planes of atoms. The work of separation parts the two without letting either relax.", "free_sheet": {"structure": "1T", "lattice_A": [3.959, 3.959], "ionisation_energy_eV": 4.578, "electron_affinity_eV": 3.926}, "values": {"electron_barrier_eV": 1.265, "hole_barrier_eV": -0.614, "work_function_of_slab_underside_eV": 4.466, "vacuum_level_change_on_adding_sheet_eV": 0.317, "rigid_work_of_separation_J_per_m2": 3.206, "spacing_between_outer_planes_A": 1.934}, "cells": [{"contact_thickness": "6 planes", "contact_strains": [0.0248, 0.0002], "area_A2": 162.85, "weight": 0.5, "values": {"electron_barrier_eV": 1.263, "hole_barrier_eV": -0.612, "work_function_of_slab_underside_eV": 4.528, "vacuum_level_change_on_adding_sheet_eV": 0.254, "rigid_work_of_separation_J_per_m2": 3.185, "spacing_between_outer_planes_A": 1.934}, "largest_force_eV_per_A": 0.037, "structure_from_learned_potential": {"cell_A": [[-1.979, 10.285, 0.0], [-15.834, 0.0, 0.0], [0.0, 0.0, 25.897]], "symbols": ["Te", "Pt", "Te", "Te", "Pt", "Te", "Te", "Pt", "Te", "Te", "Pt", "Te", "Te", "Pt", "Te", "Te", "Pt", "Te", "Te", "Pt", "Te", "Te", "Pt", "Te", "Te", "Pt", "Te", "Te", "Pt", "Te", "Te", "Pt", "Te", "Te", "Pt", "Te", "Ru", "Ru", "Ru", "Ru", "Ru", "Ru", "Ru", "Ru", "Ru", "Ru", "Ru", "Ru", "Ru", "Ru", "Ru", "Ru", "Ru", "Ru", "Ru", "Ru", "Ru", "Ru", "Ru", "Ru", "Ru", "Ru", "Ru", "Ru", "Ru", "Ru", "Ru", "Ru", "Ru", "Ru", "Ru", "Ru", "Ru", "Ru", "Ru", "Ru", "Ru", "Ru", "Ru", "Ru", "Ru", "Ru", "Ru", "Ru", "Ru", "Ru", "Ru", "Ru", "Ru", "Ru", "Ru", "Ru", "Ru", "Ru", "Ru", "Ru", "Ru", "Ru", "Ru", "Ru", "Ru", "Ru", "Ru", "Ru", "Ru", "Ru", "Ru", "Ru", "Ru", "Ru", "Ru", "Ru", "Ru", "Ru", "Ru", "Ru", "Ru", "Ru", "Ru", "Ru", "Ru", "Ru", "Ru", "Ru", "Ru", "Ru", "Ru", "Ru", "Ru", "Ru", "Ru", "Ru"], "positions_A": [[-13.637, 9.494, 18.421], [-13.726, 11.862, 17.272], [-12.606, 10.694, 15.098], [-15.629, 12.882, 18.759], [-15.792, 15.218, 17.335], [-13.89, 14.169, 15.845], [-17.725, 16.168, 18.884], [-17.711, 18.528, 17.422], [-16.046, 17.495, 15.672], [-9.698, 9.512, 17.569], [-9.578, 11.704, 16.023], [-6.878, 10.115, 15.076], [-11.18, 12.641, 18.015], [-11.915, 15.045, 17.429], [-9.34, 14.082, 15.043], [-13.745, 16.648, 18.422], [-13.862, 18.676, 16.603], [-12.102, 17.289, 15.017], [-5.9, 9.252, 18.564], [-5.684, 11.477, 17.156], [-3.431, 10.303, 15.875], [-8.022, 12.549, 18.186], [-7.729, 14.959, 17.099], [-5.663, 13.751, 15.797], [-9.812, 16.246, 18.297], [-9.588, 18.389, 16.676], [-7.419, 17.21, 15.826], [-1.769, 9.416, 18.897], [-1.76, 11.689, 17.454], [-0.048, 10.829, 15.044], [-3.917, 12.688, 18.804], [-3.84, 14.992, 17.418], [-1.834, 13.896, 15.935], [-5.866, 16.055, 18.811], [-5.712, 18.414, 17.453], [-3.767, 17.276, 16.05], [-5.432, 7.723, 13.444], [-2.617, 3.947, 13.496], [-0.088, -0.022, 13.525], [-11.532, 8.832, 13.58], [-8.908, 5.12, 13.471], [-6.256, 1.288, 13.529], [-15.161, 6.399, 13.476], [-12.394, 2.519, 13.584], [-4.682, 10.273, 13.549], [-1.845, 6.408, 13.516], [-15.071, 2.637, 13.551], [-8.786, 1.275, 13.538], [-8.031, 7.765, 13.59], [-5.259, 3.874, 13.521], [-14.251, 9.061, 13.588], [-11.531, 5.138, 13.533], [-6.847, 9.688, 12.189], [-4.088, 5.814, 12.243], [-1.376, 1.924, 12.254], [-11.02, 0.669, 12.204], [-10.254, 7.07, 12.174], [-7.555, 3.25, 12.206], [-16.447, 8.378, 12.25], [-13.724, 4.499, 12.262], [-3.995, 1.936, 12.246], [-3.237, 8.344, 12.24], [-16.334, 4.474, 12.179], [-10.198, 3.197, 12.253], [-9.463, 9.632, 12.24], [-6.706, 5.782, 12.234], [-13.663, 0.631, 12.211], [-12.898, 7.048, 12.236], [-6.185, 1.286, 10.89], [-5.443, 7.714, 10.89], [-2.722, 3.857, 10.89], [-12.371, 2.571, 10.89], [-11.628, 8.999, 10.89], [-8.907, 5.142, 10.89], [-17.814, 10.285, 10.89], [-15.092, 6.428, 10.89], [-5.361, 3.857, 10.89], [-4.618, 10.285, 10.89], [-1.897, 6.428, 10.89], [-11.546, 5.142, 10.89], [-8.824, 1.286, 10.89], [-8.082, 7.714, 10.89], [-15.01, 2.571, 10.89], [-14.267, 8.999, 10.89], [-7.546, 3.214, 9.56], [-6.804, 9.642, 9.56], [-4.082, 5.785, 9.56], [-13.731, 4.5, 9.56], [-11.01, 0.643, 9.56], [-10.268, 7.071, 9.56], [-1.361, 1.928, 9.56], [-16.453, 8.356, 9.56], [-6.721, 5.785, 9.56], [-4.0, 1.928, 9.56], [-3.258, 8.356, 9.56], [-12.907, 7.071, 9.56], [-10.185, 3.214, 9.56], [-9.443, 9.642, 9.56], [-16.37, 4.5, 9.56], [-13.649, 0.643, 9.56], [-8.907, 5.142, 8.198], [-6.185, 1.286, 8.198], [-5.443, 7.714, 8.198], [-15.092, 6.428, 8.198], [-12.371, 2.571, 8.198], [-11.628, 8.999, 8.198], [-2.722, 3.857, 8.198], [-17.814, 10.285, 8.198], [-8.082, 7.714, 8.198], [-5.361, 3.857, 8.198], [-4.618, 10.285, 8.198], [-14.267, 8.999, 8.198], [-11.546, 5.142, 8.198], [-8.824, 1.286, 8.198], [-1.897, 6.428, 8.198], [-15.01, 2.571, 8.198], [-10.268, 7.071, 7.0], [-7.546, 3.214, 7.0], [-6.804, 9.642, 7.0], [-16.453, 8.356, 7.0], [-13.731, 4.5, 7.0], [-11.01, 0.643, 7.0], [-4.082, 5.785, 7.0], [-1.361, 1.928, 7.0], [-9.443, 9.642, 7.0], [-6.721, 5.785, 7.0], [-4.0, 1.928, 7.0], [-13.649, 0.643, 7.0], [-12.907, 7.071, 7.0], [-10.185, 3.214, 7.0], [-3.258, 8.356, 7.0], [-16.37, 4.5, 7.0]]}, "structure_after_dft": {"cell_A": [[-1.979, 10.285, 0.0], [-15.834, 0.0, 0.0], [0.0, 0.0, 25.897]], "symbols": ["Te", "Pt", "Te", "Te", "Pt", "Te", "Te", "Pt", "Te", "Te", "Pt", "Te", "Te", "Pt", "Te", "Te", "Pt", "Te", "Te", "Pt", "Te", "Te", "Pt", "Te", "Te", "Pt", "Te", "Te", "Pt", "Te", "Te", "Pt", "Te", "Te", "Pt", "Te", "Ru", "Ru", "Ru", "Ru", "Ru", "Ru", "Ru", "Ru", "Ru", "Ru", "Ru", "Ru", "Ru", "Ru", "Ru", "Ru", "Ru", "Ru", "Ru", "Ru", "Ru", "Ru", "Ru", "Ru", "Ru", "Ru", "Ru", "Ru", "Ru", "Ru", "Ru", "Ru", "Ru", "Ru", "Ru", "Ru", "Ru", "Ru", "Ru", "Ru", "Ru", "Ru", "Ru", "Ru", "Ru", "Ru", "Ru", "Ru", "Ru", "Ru", "Ru", "Ru", "Ru", "Ru", "Ru", "Ru", "Ru", "Ru", "Ru", "Ru", "Ru", "Ru", "Ru", "Ru", "Ru", "Ru", "Ru", "Ru", "Ru", "Ru", "Ru", "Ru", "Ru", "Ru", "Ru", "Ru", "Ru", "Ru", "Ru", "Ru", "Ru", "Ru", "Ru", "Ru", "Ru", "Ru", "Ru", "Ru", "Ru", "Ru", "Ru", "Ru", "Ru", "Ru", "Ru", "Ru"], "positions_A": [[-13.607, 9.525, 18.359], [-13.55, 12.06, 17.645], [-12.705, 10.828, 15.004], [-15.732, 12.88, 18.759], [-15.867, 15.182, 17.302], [-13.973, 14.148, 15.81], [-17.797, 16.148, 18.827], [-17.741, 18.505, 17.473], [-16.066, 17.524, 15.711], [-9.667, 9.364, 17.563], [-9.541, 11.536, 16.05], [-6.946, 9.933, 14.986], [-11.04, 12.332, 18.144], [-12.069, 14.6, 17.647], [-9.4, 13.892, 14.966], [-13.759, 16.474, 18.426], [-13.82, 18.515, 16.657], [-12.198, 17.271, 14.958], [-5.945, 9.092, 18.466], [-5.646, 11.314, 17.034], [-3.441, 10.18, 15.886], [-7.842, 12.371, 18.106], [-7.771, 14.8, 16.994], [-5.663, 13.62, 15.738], [-9.94, 15.999, 18.154], [-9.628, 18.21, 16.618], [-7.443, 17.072, 15.777], [-1.845, 9.297, 18.931], [-1.807, 11.569, 17.494], [-0.045, 10.759, 14.962], [-3.926, 12.609, 18.748], [-3.871, 14.893, 17.361], [-1.86, 13.778, 15.975], [-5.928, 15.909, 18.729], [-5.735, 18.274, 17.418], [-3.759, 17.205, 16.029], [-5.445, 7.723, 13.456], [-2.555, 3.872, 13.511], [-0.122, -0.013, 13.526], [-11.527, 8.875, 13.617], [-8.917, 5.103, 13.485], [-6.214, 1.3, 13.546], [-15.102, 6.336, 13.515], [-12.43, 2.491, 13.627], [-4.694, 10.273, 13.56], [-1.844, 6.436, 13.533], [-15.14, 2.699, 13.562], [-8.759, 1.318, 13.562], [-8.094, 7.775, 13.617], [-5.254, 3.866, 13.542], [-14.229, 9.025, 13.57], [-11.57, 5.13, 13.564], [-6.85, 9.686, 12.178], [-4.084, 5.826, 12.236], [-1.373, 1.939, 12.214], [-11.002, 0.666, 12.22], [-10.263, 7.064, 12.177], [-7.557, 3.264, 12.183], [-16.454, 8.352, 12.261], [-13.732, 4.513, 12.223], [-3.966, 1.929, 12.233], [-3.236, 8.331, 12.22], [-16.347, 4.502, 12.169], [-10.214, 3.172, 12.249], [-9.467, 9.626, 12.222], [-6.706, 5.768, 12.232], [-13.665, 0.602, 12.211], [-12.896, 7.036, 12.236], [-6.185, 1.286, 10.902], [-5.443, 7.714, 10.902], [-2.722, 3.857, 10.902], [-12.371, 2.571, 10.902], [-11.628, 8.999, 10.902], [-8.907, 5.142, 10.902], [-17.814, 10.285, 10.902], [-15.092, 6.428, 10.902], [-5.361, 3.857, 10.902], [-4.618, 10.285, 10.902], [-1.897, 6.428, 10.902], [-11.546, 5.142, 10.902], [-8.824, 1.286, 10.902], [-8.082, 7.714, 10.902], [-15.01, 2.571, 10.902], [-14.267, 8.999, 10.902], [-7.546, 3.214, 9.571], [-6.804, 9.642, 9.571], [-4.082, 5.785, 9.571], [-13.731, 4.5, 9.571], [-11.01, 0.643, 9.571], [-10.268, 7.071, 9.571], [-1.361, 1.928, 9.571], [-16.453, 8.356, 9.571], [-6.721, 5.785, 9.571], [-4.0, 1.928, 9.571], [-3.258, 8.356, 9.571], [-12.907, 7.071, 9.571], [-10.185, 3.214, 9.571], [-9.443, 9.642, 9.571], [-16.37, 4.5, 9.571], [-13.649, 0.643, 9.571], [-8.907, 5.142, 8.214], [-6.185, 1.286, 8.214], [-5.443, 7.714, 8.214], [-15.092, 6.428, 8.214], [-12.371, 2.571, 8.214], [-11.628, 8.999, 8.214], [-2.722, 3.857, 8.214], [-17.814, 10.285, 8.214], [-8.082, 7.714, 8.214], [-5.361, 3.857, 8.214], [-4.618, 10.285, 8.214], [-14.267, 8.999, 8.214], [-11.546, 5.142, 8.214], [-8.824, 1.286, 8.214], [-1.897, 6.428, 8.214], [-15.01, 2.571, 8.214], [-10.268, 7.071, 6.99], [-7.546, 3.214, 6.99], [-6.804, 9.642, 6.99], [-16.453, 8.356, 6.99], [-13.731, 4.5, 6.99], [-11.01, 0.643, 6.99], [-4.082, 5.785, 6.99], [-1.361, 1.928, 6.99], [-9.443, 9.642, 6.99], [-6.721, 5.785, 6.99], [-4.0, 1.928, 6.99], [-13.649, 0.643, 6.99], [-12.907, 7.071, 6.99], [-10.185, 3.214, 6.99], [-3.258, 8.356, 6.99], [-16.37, 4.5, 6.99]]}}, {"contact_thickness": "7 planes", "contact_strains": [0.0248, 0.0002], "area_A2": 162.85, "weight": 0.5, "values": {"electron_barrier_eV": 1.267, "hole_barrier_eV": -0.616, "work_function_of_slab_underside_eV": 4.404, "vacuum_level_change_on_adding_sheet_eV": 0.38, "rigid_work_of_separation_J_per_m2": 3.228, "spacing_between_outer_planes_A": 1.935}, "largest_force_eV_per_A": 0.021, "structure_from_learned_potential": {"cell_A": [[-1.979, 10.285, 0.0], [-15.834, 0.0, 0.0], [0.0, 0.0, 27.249]], "symbols": ["Te", "Pt", "Te", "Te", "Pt", "Te", "Te", "Pt", "Te", "Te", "Pt", "Te", "Te", "Pt", "Te", "Te", "Pt", "Te", "Te", "Pt", "Te", "Te", "Pt", "Te", "Te", "Pt", "Te", "Te", "Pt", "Te", "Te", "Pt", "Te", "Te", "Pt", "Te", "Ru", "Ru", "Ru", "Ru", "Ru", "Ru", "Ru", "Ru", "Ru", "Ru", "Ru", "Ru", "Ru", "Ru", "Ru", "Ru", "Ru", "Ru", "Ru", "Ru", "Ru", "Ru", "Ru", "Ru", "Ru", "Ru", "Ru", "Ru", "Ru", "Ru", "Ru", "Ru", "Ru", "Ru", "Ru", "Ru", "Ru", "Ru", "Ru", "Ru", "Ru", "Ru", "Ru", "Ru", "Ru", "Ru", "Ru", "Ru", "Ru", "Ru", "Ru", "Ru", "Ru", "Ru", "Ru", "Ru", "Ru", "Ru", "Ru", "Ru", "Ru", "Ru", "Ru", "Ru", "Ru", "Ru", "Ru", "Ru", "Ru", "Ru", "Ru", "Ru", "Ru", "Ru", "Ru", "Ru", "Ru", "Ru", "Ru", "Ru", "Ru", "Ru", "Ru", "Ru", "Ru", "Ru", "Ru", "Ru", "Ru", "Ru", "Ru", "Ru", "Ru", "Ru", "Ru", "Ru", "Ru", "Ru", "Ru", "Ru", "Ru", "Ru", "Ru", "Ru", "Ru", "Ru", "Ru", "Ru", "Ru", "Ru", "Ru", "Ru"], "positions_A": [[-13.632, 9.494, 19.77], [-13.729, 11.86, 18.616], [-12.609, 10.695, 16.444], [-15.623, 12.885, 20.111], [-15.791, 15.223, 18.687], [-13.897, 14.171, 17.19], [-17.72, 16.175, 20.239], [-17.711, 18.533, 18.777], [-16.052, 17.5, 17.022], [-9.699, 9.523, 18.902], [-9.582, 11.718, 17.362], [-6.862, 10.138, 16.428], [-11.184, 12.661, 19.354], [-11.915, 15.065, 18.751], [-9.334, 14.097, 16.394], [-13.746, 16.658, 19.769], [-13.862, 18.681, 17.941], [-12.102, 17.271, 16.372], [-5.901, 9.264, 19.912], [-5.685, 11.493, 18.512], [-3.424, 10.31, 17.219], [-8.034, 12.564, 19.535], [-7.729, 14.976, 18.449], [-5.66, 13.765, 17.15], [-9.815, 16.267, 19.634], [-9.581, 18.408, 18.011], [-7.412, 17.224, 17.175], [-1.768, 9.426, 20.25], [-1.759, 11.698, 18.808], [-0.045, 10.836, 16.39], [-3.916, 12.695, 20.159], [-3.838, 15.001, 18.776], [-1.834, 13.902, 17.289], [-5.866, 16.068, 20.165], [-5.709, 18.426, 18.804], [-3.766, 17.281, 17.403], [-5.428, 7.71, 14.79], [-2.614, 3.936, 14.846], [-0.084, -0.025, 14.872], [-11.525, 8.822, 14.938], [-8.903, 5.118, 14.818], [-6.257, 1.284, 14.877], [-15.153, 6.398, 14.825], [-12.394, 2.518, 14.931], [-4.679, 10.274, 14.896], [-1.85, 6.423, 14.869], [-15.082, 2.65, 14.903], [-8.79, 1.275, 14.885], [-8.035, 7.769, 14.947], [-5.257, 3.874, 14.869], [-14.249, 9.066, 14.937], [-11.536, 5.14, 14.88], [-6.844, 9.683, 13.533], [-4.085, 5.809, 13.581], [-1.373, 1.923, 13.592], [-11.02, 0.669, 13.542], [-10.252, 7.069, 13.516], [-7.553, 3.248, 13.547], [-16.444, 8.374, 13.59], [-13.727, 4.499, 13.599], [-3.995, 1.936, 13.585], [-3.237, 8.345, 13.577], [-16.338, 4.48, 13.52], [-10.198, 3.201, 13.593], [-9.464, 9.633, 13.581], [-6.707, 5.782, 13.573], [-13.662, 0.632, 13.55], [-12.897, 7.051, 13.574], [-6.185, 1.286, 12.246], [-5.443, 7.714, 12.246], [-2.722, 3.857, 12.246], [-12.371, 2.571, 12.246], [-11.628, 8.999, 12.246], [-8.907, 5.142, 12.246], [-17.814, 10.285, 12.246], [-15.092, 6.428, 12.246], [-5.361, 3.857, 12.246], [-4.618, 10.285, 12.246], [-1.897, 6.428, 12.246], [-11.546, 5.142, 12.246], [-8.824, 1.286, 12.246], [-8.082, 7.714, 12.246], [-15.01, 2.571, 12.246], [-14.267, 8.999, 12.246], [-7.546, 3.214, 10.908], [-6.804, 9.642, 10.908], [-4.082, 5.785, 10.908], [-13.731, 4.5, 10.908], [-11.01, 0.643, 10.908], [-10.268, 7.071, 10.908], [-1.361, 1.928, 10.908], [-16.453, 8.356, 10.908], [-6.721, 5.785, 10.908], [-4.0, 1.928, 10.908], [-3.258, 8.356, 10.908], [-12.907, 7.071, 10.908], [-10.185, 3.214, 10.908], [-9.443, 9.642, 10.908], [-16.37, 4.5, 10.908], [-13.649, 0.643, 10.908], [-8.907, 5.142, 9.544], [-6.185, 1.286, 9.544], [-5.443, 7.714, 9.544], [-15.092, 6.428, 9.544], [-12.371, 2.571, 9.544], [-11.628, 8.999, 9.544], [-2.722, 3.857, 9.544], [-17.814, 10.285, 9.544], [-8.082, 7.714, 9.544], [-5.361, 3.857, 9.544], [-4.618, 10.285, 9.544], [-14.267, 8.999, 9.544], [-11.546, 5.142, 9.544], [-8.824, 1.286, 9.544], [-1.897, 6.428, 9.544], [-15.01, 2.571, 9.544], [-10.268, 7.071, 8.209], [-7.546, 3.214, 8.209], [-6.804, 9.642, 8.209], [-16.453, 8.356, 8.209], [-13.731, 4.5, 8.209], [-11.01, 0.643, 8.209], [-4.082, 5.785, 8.209], [-1.361, 1.928, 8.209], [-9.443, 9.642, 8.209], [-6.721, 5.785, 8.209], [-4.0, 1.928, 8.209], [-13.649, 0.643, 8.209], [-12.907, 7.071, 8.209], [-10.185, 3.214, 8.209], [-3.258, 8.356, 8.209], [-16.37, 4.5, 8.209], [-11.628, 8.999, 7.0], [-8.907, 5.142, 7.0], [-6.185, 1.286, 7.0], [-17.814, 10.285, 7.0], [-15.092, 6.428, 7.0], [-12.371, 2.571, 7.0], [-5.443, 7.714, 7.0], [-2.722, 3.857, 7.0], [-8.824, 1.286, 7.0], [-8.082, 7.714, 7.0], [-5.361, 3.857, 7.0], [-15.01, 2.571, 7.0], [-14.267, 8.999, 7.0], [-11.546, 5.142, 7.0], [-4.618, 10.285, 7.0], [-1.897, 6.428, 7.0]]}, "structure_after_dft": {"cell_A": [[-1.979, 10.285, 0.0], [-15.834, 0.0, 0.0], [0.0, 0.0, 27.249]], "symbols": ["Te", "Pt", "Te", "Te", "Pt", "Te", "Te", "Pt", "Te", "Te", "Pt", "Te", "Te", "Pt", "Te", "Te", "Pt", "Te", "Te", "Pt", "Te", "Te", "Pt", "Te", "Te", "Pt", "Te", "Te", "Pt", "Te", "Te", "Pt", "Te", "Te", "Pt", "Te", "Ru", "Ru", "Ru", "Ru", "Ru", "Ru", "Ru", "Ru", "Ru", "Ru", "Ru", "Ru", "Ru", "Ru", "Ru", "Ru", "Ru", "Ru", "Ru", "Ru", "Ru", "Ru", "Ru", "Ru", "Ru", "Ru", "Ru", "Ru", "Ru", "Ru", "Ru", "Ru", "Ru", "Ru", "Ru", "Ru", "Ru", "Ru", "Ru", "Ru", "Ru", "Ru", "Ru", "Ru", "Ru", "Ru", "Ru", "Ru", "Ru", "Ru", "Ru", "Ru", "Ru", "Ru", "Ru", "Ru", "Ru", "Ru", "Ru", "Ru", "Ru", "Ru", "Ru", "Ru", "Ru", "Ru", "Ru", "Ru", "Ru", "Ru", "Ru", "Ru", "Ru", "Ru", "Ru", "Ru", "Ru", "Ru", "Ru", "Ru", "Ru", "Ru", "Ru", "Ru", "Ru", "Ru", "Ru", "Ru", "Ru", "Ru", "Ru", "Ru", "Ru", "Ru", "Ru", "Ru", "Ru", "Ru", "Ru", "Ru", "Ru", "Ru", "Ru", "Ru", "Ru", "Ru", "Ru", "Ru", "Ru", "Ru", "Ru", "Ru"], "positions_A": [[-13.612, 9.537, 19.7], [-13.56, 12.09, 19.076], [-12.697, 10.808, 16.35], [-15.761, 12.907, 20.126], [-15.873, 15.191, 18.649], [-13.974, 14.154, 17.156], [-17.799, 16.158, 20.177], [-17.746, 18.511, 18.831], [-16.083, 17.542, 17.048], [-9.678, 9.372, 18.903], [-9.538, 11.546, 17.388], [-6.947, 9.938, 16.332], [-11.038, 12.345, 19.477], [-12.08, 14.617, 19.0], [-9.395, 13.902, 16.319], [-13.77, 16.495, 19.767], [-13.825, 18.522, 17.979], [-12.186, 17.257, 16.303], [-5.938, 9.104, 19.819], [-5.635, 11.318, 18.375], [-3.426, 10.174, 17.223], [-7.836, 12.361, 19.446], [-7.77, 14.804, 18.346], [-5.66, 13.626, 17.084], [-9.941, 16.007, 19.501], [-9.632, 18.223, 17.971], [-7.45, 17.085, 17.138], [-1.849, 9.305, 20.284], [-1.81, 11.575, 18.843], [-0.033, 10.776, 16.3], [-3.93, 12.608, 20.095], [-3.869, 14.896, 18.716], [-1.861, 13.78, 17.324], [-5.926, 15.916, 20.082], [-5.735, 18.276, 18.768], [-3.761, 17.199, 17.377], [-5.426, 7.695, 14.807], [-2.553, 3.859, 14.858], [-0.118, -0.007, 14.872], [-11.519, 8.86, 14.964], [-8.912, 5.098, 14.829], [-6.216, 1.3, 14.888], [-15.11, 6.335, 14.859], [-12.435, 2.505, 14.971], [-4.692, 10.261, 14.908], [-1.862, 6.448, 14.877], [-15.149, 2.717, 14.907], [-8.758, 1.305, 14.902], [-8.086, 7.777, 14.962], [-5.247, 3.864, 14.894], [-14.228, 9.022, 14.915], [-11.564, 5.125, 14.906], [-6.845, 9.677, 13.519], [-4.077, 5.818, 13.568], [-1.374, 1.933, 13.557], [-11.003, 0.662, 13.558], [-10.26, 7.057, 13.511], [-7.55, 3.26, 13.525], [-16.458, 8.35, 13.597], [-13.735, 4.506, 13.565], [-3.969, 1.934, 13.574], [-3.246, 8.34, 13.559], [-16.349, 4.505, 13.503], [-10.21, 3.179, 13.59], [-9.469, 9.629, 13.566], [-6.709, 5.772, 13.572], [-13.666, 0.608, 13.553], [-12.898, 7.04, 13.579], [-6.185, 1.286, 12.246], [-5.443, 7.714, 12.246], [-2.722, 3.857, 12.246], [-12.371, 2.571, 12.246], [-11.628, 8.999, 12.246], [-8.907, 5.142, 12.246], [-17.814, 10.285, 12.246], [-15.092, 6.428, 12.246], [-5.361, 3.857, 12.246], [-4.618, 10.285, 12.246], [-1.897, 6.428, 12.246], [-11.546, 5.142, 12.246], [-8.824, 1.286, 12.246], [-8.082, 7.714, 12.246], [-15.01, 2.571, 12.246], [-14.267, 8.999, 12.246], [-7.546, 3.214, 10.914], [-6.804, 9.642, 10.914], [-4.082, 5.785, 10.914], [-13.731, 4.5, 10.914], [-11.01, 0.643, 10.914], [-10.268, 7.071, 10.914], [-1.361, 1.928, 10.914], [-16.453, 8.356, 10.914], [-6.721, 5.785, 10.914], [-4.0, 1.928, 10.914], [-3.258, 8.356, 10.914], [-12.907, 7.071, 10.914], [-10.185, 3.214, 10.914], [-9.443, 9.642, 10.914], [-16.37, 4.5, 10.914], [-13.649, 0.643, 10.914], [-8.907, 5.142, 9.557], [-6.185, 1.286, 9.557], [-5.443, 7.714, 9.557], [-15.092, 6.428, 9.557], [-12.371, 2.571, 9.557], [-11.628, 8.999, 9.557], [-2.722, 3.857, 9.557], [-17.814, 10.285, 9.557], [-8.082, 7.714, 9.557], [-5.361, 3.857, 9.557], [-4.618, 10.285, 9.557], [-14.267, 8.999, 9.557], [-11.546, 5.142, 9.557], [-8.824, 1.286, 9.557], [-1.897, 6.428, 9.557], [-15.01, 2.571, 9.557], [-10.268, 7.071, 8.223], [-7.546, 3.214, 8.223], [-6.804, 9.642, 8.223], [-16.453, 8.356, 8.223], [-13.731, 4.5, 8.223], [-11.01, 0.643, 8.223], [-4.082, 5.785, 8.223], [-1.361, 1.928, 8.223], [-9.443, 9.642, 8.223], [-6.721, 5.785, 8.223], [-4.0, 1.928, 8.223], [-13.649, 0.643, 8.223], [-12.907, 7.071, 8.223], [-10.185, 3.214, 8.223], [-3.258, 8.356, 8.223], [-16.37, 4.5, 8.223], [-11.628, 8.999, 6.99], [-8.907, 5.142, 6.99], [-6.185, 1.286, 6.99], [-17.814, 10.285, 6.99], [-15.092, 6.428, 6.99], [-12.371, 2.571, 6.99], [-5.443, 7.714, 6.99], [-2.722, 3.857, 6.99], [-8.824, 1.286, 6.99], [-8.082, 7.714, 6.99], [-5.361, 3.857, 6.99], [-15.01, 2.571, 6.99], [-14.267, 8.999, 6.99], [-11.546, 5.142, 6.99], [-4.618, 10.285, 6.99], [-1.897, 6.428, 6.99]]}}], "notes_on_the_results": {"notes": ["in the first cell, the atoms of the sheet's lowest plane lie from 1.41 to 2.48 Å over the contact's top plane, and the barriers are means over places that differ by up to 0.85 eV", "in the second cell, the atoms of the sheet's lowest plane lie from 1.40 to 2.48 Å over the contact's top plane, and the barriers are means over places that differ by up to 0.88 eV", "in the slab's own method the sheet's valence edge lies at +0.28 eV from the Fermi level, so with 0.1 eV of smearing holes enter that band and hold the Fermi level there; the hole barrier uses HSE06's edge with its spin–orbit shift, which lies at +0.33 eV from that one", "a negative hole barrier means that there is none, and its size is overstated, by up to 0.33 eV, since in the slab's own method, which has no spin–orbit coupling, that band begins to fill so much later", "a bond in the sheet has changed by over 10%, so the barriers only say where the free sheet's edges would lie"]}, "run_times": ["starting structure from the learned potential PET-MAD, 2 runs (132 to 148 atoms): 217 to 221 s each on 16 vCPUs (AMD EPYC).", "r²SCAN+rVV10 relaxation in our DFT code, 2 runs (132 to 148 atoms): 4,026 to 4,097 s each on 60 vCPUs (Intel Xeon).", "r²SCAN+rVV10 single point in our DFT code, 2 runs (132 to 148 atoms): 255 to 343 s each on 60 vCPUs (Intel Xeon).", "r²SCAN+rVV10 single points on the whole and its two parts in our DFT code, 2 runs (132 to 148 atoms): 529 to 647 s each on 60 vCPUs (Intel Xeon)."]}